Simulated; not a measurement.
{"material": "HfNI on MoSe₂", "family": "stacked monolayers of unlike semiconductors", "design": {"first": "MoSe2", "second": "HfNI"}, "what": "The band offsets of one monolayer on another. The barrier for an electron is the second sheet's conduction edge less the first's, and for a hole the first's valence edge less the second's. Where a sheet's two faces are of different elements, the one named last faces the other sheet. A polar sheet's free structure may be given either way up. No sheet's stability was tested. Structures are Cartesian, in Å.", "method": "Each free sheet is relaxed in r²SCAN+rVV10 within its structure type, after a rough relaxation in PBEsol. Its band edges against the vacuum are HSE06's, with r²SCAN's shift by spin–orbit coupling. A slightly strained common cell, relaxed in r²SCAN+rVV10, adds the dipole that joining makes. It stands for a twisted or incommensurate stack, on which the spacing and binding depend. The sheets' mixing of states and screening of each other are left out, as are excitons, and an alloy is one ordered cell. All is in VASP, without spin polarisation.", "check_against_measurements": {"summary": "No barrier for electrons was scored against a measurement in this family. Five between dichalcogenides of Mo, W or Pt were missed by 0.07 eV on average (Baranowski 2017, Li 2021, Catanzaro 2023, Zhao 2024, Zhang 2025). The one that was found for another sheet, from MoS₂ into BN, is converted from two measurements for holes that disagree (Xing 2020, Huberich 2026), and the calculation is 1.3 eV under their mean. The barrier for holes failed its check, mostly through doubtful measurements that it missed by up to 2.8 eV, as from WSe₂ into SnS₂ (Zribi 2019). It was 0.4 to 0.5 eV too small into BN from three dichalcogenides (Ulstrup 2019, Sushko 2020, Magorrian 2022), and 0.4 too large from MoSe₂ into PbI₂ (Xiao 2020). From WS₂ into GaS it is 0.97 eV, against 0.58 for stoichiometric GaS and 0.92 for a sulphur-poor film (Lu 2021). The least change below is a guess from those misses. No binding energy was checked.", "properties": {"barrier for electrons": {"bar": "unchecked", "least_change_taken_as_resolved": "0.6 eV"}}, "failed": {"barrier for holes": "an error in a change of 1.12 eV, against a bar of 0.35 and 1.07 for predicting no change, mostly through three doubtful measurements among nine"}}, "caution": "Some of these results are doubtful; see the notes after them.", "first": {"name": "MoSe2", "formula": "MoSe2", "structure_type": "trigonal prisms, like MoS₂", "edges_against_the_facing_vacuum_eV": {"r2SCAN": {"valence": -5.551, "conduction": -3.987}, "HSE06": {"valence": -5.744, "conduction": -3.84}, "HSE06_with_spin_orbit_shift": {"valence": -5.643, "conduction": -3.849}}, "edges_in_this_cell's_zone": ["K", "K"], "gap_eV": 1.795, "least_direct_gap_eV": 1.795, "vacuum_rise_from_far_to_facing_side_eV": 0.0, "before_relaxing": {"symbols": ["Se", "Mo", "Se"], "cell": [[3.3536, 0.0, 0.0], [-1.6768, 2.904303, 0.0], [0.0, 0.0, 17.349461]], "positions": [[-0.0, 1.936202, 7.0], [0.0, 0.0, 8.674731], [-0.0, 1.936202, 10.349461]]}, "relaxed": {"symbols": ["Se", "Mo", "Se"], "cell": [[3.307754, 0.0, 0.0], [-1.653877, 2.864599, 0.0], [0.0, 0.0, 17.318361]], "positions": [[-0.0, 1.909733, 7.0], [-0.0, 0.0, 8.65918], [-0.0, 1.909733, 10.318361]]}}, "second": {"name": "HfNI", "formula": "HfNI", "structure_type": "like β-ZrNCl", "edges_against_the_facing_vacuum_eV": {"r2SCAN": {"valence": -5.295, "conduction": -4.023}, "HSE06": {"valence": -5.589, "conduction": -3.805}, "HSE06_with_spin_orbit_shift": {"valence": -5.179, "conduction": -3.813}}, "edges_in_this_cell's_zone": ["Γ", "K"], "gap_eV": 1.367, "least_direct_gap_eV": 2.448, "vacuum_rise_from_far_to_facing_side_eV": 0.0, "before_relaxing": {"symbols": ["I", "Hf", "N", "N", "Hf", "I"], "cell": [[3.62, 0.0, 0.0], [-1.81, 3.135012, 0.0], [0.0, 0.0, 21.151908]], "positions": [[1.81, 1.045004, 7.0], [0.0, 0.0, 9.275954], [-0.0, 2.090008, 9.725954], [0.0, 0.0, 11.425954], [-0.0, 2.090008, 11.875954], [1.81, 1.045004, 14.151908]]}, "relaxed": {"symbols": ["I", "Hf", "N", "N", "Hf", "I"], "cell": [[3.686929, 0.0, 0.0], [-1.843465, 3.192975, 0.0], [0.0, 0.0, 20.91939]], "positions": [[1.843465, 1.064325, 7.0], [0.0, -0.0, 9.194117], [0.0, 2.12865, 9.592948], [0.0, -0.0, 11.326442], [0.0, 2.12865, 11.725273], [1.843465, 1.064325, 13.91939]]}}, "alignment": "type I, with both carriers lowest in HfNI", "barriers_from_first_into_second_eV": {"electron": -0.049, "hole": -0.379}, "stack": {"principal_strains": [[-0.0172, -0.0172], [0.0181, 0.0181]], "spacing_A": 3.721, "rigid_binding_meV_per_A2": 16.2, "rise_of_second_sheet_by_the_dipole_eV": -0.085, "before_relaxing": {"symbols": ["Se", "Mo", "Se", "Se", "Mo", "Se", "Se", "Mo", "Se", "Se", "Mo", "Se", "I", "Hf", "N", "N", "Hf", "I", "I", "Hf", "N", "N", "Hf", "I", "I", "Hf", "N", "N", "Hf", "I"], "cell": [[6.501741, 0.0, 0.0], [-3.25087, 5.630674, 0.0], [0.0, 0.0, 27.711751]], "positions": [[0.0, 1.876892, 7.0], [0.0, 0.0, 8.65918], [0.0, 1.876892, 10.318361], [-1.625435, 4.692229, 7.0], [-1.625435, 2.815337, 8.65918], [-1.625435, 4.692229, 10.318361], [3.250871, 1.876892, 7.0], [3.250871, 0.0, 8.65918], [3.250871, 1.876892, 10.318361], [1.625436, 4.692229, 7.0], [1.625436, 2.815337, 8.65918], [1.625436, 4.692229, 10.318361], [1.393623, 2.046892, 20.711751], [3.560871, 2.046891, 18.517634], [2.477247, 0.17, 18.118803], [3.560871, 2.046891, 16.385309], [2.477247, 0.17, 15.986478], [1.393623, 2.046892, 13.792361], [-1.857247, 3.923783, 20.711751], [0.31, 3.923783, 18.517634], [-0.773624, 2.046891, 18.118803], [0.31, 3.923783, 16.385309], [-0.773624, 2.046891, 15.986478], [-1.857247, 3.923783, 13.792361], [4.644494, 0.17, 20.711751], [0.31, 0.17, 18.517634], [2.477247, 3.923783, 18.118803], [0.31, 0.17, 16.385309], [2.477247, 3.923783, 15.986478], [4.644494, 0.17, 13.792361]]}, "relaxed": {"symbols": ["Se", "Mo", "Se", "Se", "Mo", "Se", "Se", "Mo", "Se", "Se", "Mo", "Se", "I", "Hf", "N", "N", "Hf", "I", "I", "Hf", "N", "N", "Hf", "I", "I", "Hf", "N", "N", "Hf", "I"], "cell": [[6.501741, 0.0, 0.0], [-3.25087, 5.630674, 0.0], [0.0, 0.0, 27.923249]], "positions": [[-0.000937, 1.877315, 7.000174], [-0.00121, 0.000596, 8.678406], [-0.004358, 1.876594, 10.361683], [-1.624689, 4.693497, 7.0], [-1.626146, 2.816742, 8.679844], [-1.623574, 4.697792, 10.354339], [3.251237, 1.877347, 7.000159], [3.25376, 0.001318, 8.679012], [3.252727, 1.877328, 10.364822], [1.625765, 4.690104, 7.000046], [1.625146, 2.812241, 8.680727], [1.626748, 4.687117, 10.358603], [1.393832, 2.046854, 20.923022], [3.560879, 2.046822, 18.749496], [2.4767, 0.169048, 18.363713], [3.558998, 2.046136, 16.644297], [2.477476, 0.170452, 16.257785], [1.395433, 2.048195, 14.076823], [-1.856937, 3.923986, 20.923249], [0.310095, 3.923699, 18.748537], [-0.774083, 2.046894, 18.363661], [0.310389, 3.923862, 16.64172], [-0.774223, 2.047034, 16.257233], [-1.8585, 3.91744, 14.086202], [4.644823, 0.169904, 20.923121], [0.310012, 0.170094, 18.748431], [2.477184, 3.923982, 18.363769], [0.309818, 0.170583, 16.641448], [2.477447, 3.923399, 16.257618], [4.644023, 0.174829, 14.080474]]}}, "notes_on_the_results": {"warnings": ["One barrier is too near zero for this method to settle the type of alignment."]}, "run_times": ["r²SCAN+rVV10 relaxation of a free sheet in VASP, on 10×10 k-points (3 atoms): 293 s on 16 vCPUs (Intel Xeon).", "r²SCAN and HSE06 bands of a free sheet in VASP, on 18×18 k-points (3 atoms): 258 s on 16 vCPUs (Intel Xeon).", "r²SCAN bands of a free sheet with spin–orbit coupling in VASP, on 36×36 k-points (3 atoms): 449 s on 16 vCPUs (Intel Xeon).", "r²SCAN+rVV10 relaxation of a free sheet in VASP, on 9×9 k-points (6 atoms): 476 s on 16 vCPUs (Intel Xeon).", "r²SCAN and HSE06 bands of a free sheet in VASP, on 12×12 k-points (6 atoms): 1,284 s on 16 vCPUs (AMD EPYC).", "r²SCAN bands of a free sheet with spin–orbit coupling in VASP, on 24×24 k-points (6 atoms): 400 s on 16 vCPUs (AMD EPYC).", "r²SCAN+rVV10 search for the stack's spacing in VASP, on 4×4 k-points (30 atoms): 1,561 s on 16 vCPUs (AMD EPYC).", "r²SCAN+rVV10 relaxation of the stack in VASP, on 4×4 k-points (30 atoms): 1,835 s on 16 vCPUs (AMD EPYC).", "r²SCAN+rVV10 energy and dipole of the stack in VASP, on 4×4 k-points (30 atoms): 509 s on 16 vCPUs (AMD EPYC).", "r²SCAN+rVV10 energy and dipole of the stack's lower sheet in VASP, on 4×4 k-points (12 atoms): 228 s on 16 vCPUs (AMD EPYC).", "r²SCAN+rVV10 energy and dipole of the stack's upper sheet in VASP, on 4×4 k-points (18 atoms): 632 s on 16 vCPUs (AMD EPYC)."]}